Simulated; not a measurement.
{"material": "amorphous SiO₂/largely crystalline HfO₂ with an oxide layer of 50% Ca and 50% U", "family": "dipole layers between amorphous silica and largely crystalline hafnia", "design": {"dopant": "U", "codopant": "Ca", "share": 50}, "added_cations_1e14_per_cm2": {"Ca": 3.63, "U": 3.63}, "method": "Learned potentials made this structure. NEP89 quenched the two films, and PET-MAD relaxed them, and then, with every mass set to 25 u, melted the middle of the stack at 5000 K, held it at 3200 K for 4.5 ps, cooled it to 1400 K in 9 ps and then to 100 K, and relaxed it. r²SCAN at 500 eV (PAW, Γ point, dipole correction) then relaxed it for up to 12 steps, towards 0.12 eV/Å. Atoms tagged 0 stayed where the potentials put them, and those tagged 2 moved as one body. The undoped stacks' and crystalline oxides' values were calculated beforehand in the DFT code, with the same PAW files. A threshold shift is the vacuum step of a blank, which is the same stack with a layer of HfO₂, less this stack's.", "check_against_measurements": "This method missed its check: for six elements, differences between mean shifts were 0.32 V off, where 0.25 was allowed and predicting no change gives 0.44. That supports a large change's direction, and not its size. The other quantities are unchecked. No measured shift was compared for Ca. No measured shift was compared for U.", "limits": "There is no silicon channel, gate metal or fixed charge, and the layer was put at the interface by hand. The potentials have no explicit long-range electrostatics. PET-MAD's energies favour large dipoles more than r²SCAN's do, so it probably exaggerates differences between layers. The slab's free faces can set its gap. The melt's height is fixed by an assumed volume for each oxide, which the added thickness mostly repeats.", "note": "This is one small glass. Its step scatters from glass to glass by 0.6 to 1.2 V, depending on the layer, so only the mean of many is a prediction. A state's shares are as the DFT code divides it among the atoms, and another division would give other shares.", "zero_of_the_shifts": "The blank only adds HfO₂ to HfO₂, which should shift nothing, yet its vacuum step lies 0.26 ± 0.05 V from that of the stack with no layer, for an unknown cause. So the zero of these shifts is unsure by about that much, and those from the blank were mostly more negative than the measured ones.", "threshold_shift_of_all_cells_V": {"mean": -0.321, "standard_error": 0.074, "cells": 124, "mean_from_the_stack_with_no_layer": -0.041}, "r2SCAN": {"vacuum_step_hafnia_less_silica_eV": -1.509, "slab_gap_eV": 1.229, "highest_filled_state_shares": {"Si": 0.04, "O": 0.94, "Hf": 0.0, "U": 0.0, "Ca": 0.01}, "lowest_empty_state_shares": {"Si": 0.0, "O": 0.1, "Hf": 0.0, "U": 0.9, "Ca": 0.0}, "threshold_shift_V": -0.344, "largest_force_left_eV_per_angstrom": 0.407, "dopants": {"Ca": {"effective_coordination_number": 4.46, "oxygen_bond_angstrom": 2.327, "share_of_its_oxygens_on_Si": 0.44, "share_of_its_oxygens_on_Hf": 0.44}, "U": {"effective_coordination_number": 4.39, "oxygen_bond_angstrom": 2.014, "share_of_its_oxygens_on_Si": 0.22, "share_of_its_oxygens_on_Hf": 0.44}}, "Si_O_Si_bridges": 43, "oxygens_on_one_Si": 10, "O_O_bonds": 0}, "structure_from_the_learned_potentials": {"cell_angstrom": [10.5, 10.5, 29.0], "elements": "Si Si Si O O O O O Si O O O O O O O O O Si O Si O O O Si O O O O O Si O Si O O Si Si O Si Si Si O O O Si O O O Si O O Si O Si Si O O O O O O O O Si O O O Si Si O Si Si Hf O O Hf Hf O Hf O O O O O O Hf O Hf O Hf Hf O O Hf Hf O O O O Hf O O Hf O O O O Hf Hf Hf O Hf O O O O O Hf O O O O O Hf O Hf Hf O Hf O O O Hf O Hf O O O O O Hf O O O U U U O O Ca U O O O Ca Ca O O O O O O Ca O O O O O", "tags": "101000110010010110110100101010110101100011110110011011010001100101011000122122212221121222221212122211121121112211112121112121221111222221211121111111111111111111111111", "positions_angstrom": [[5.46, 8.015, 11.28], [5.356, 6.507, 5.638], [5.427, 1.818, 8.997], [4.18, 5.397, 5.477], [1.628, 4.806, 5.405], [1.114, 8.47, 7.572], [4.568, 2.839, 9.866], [5.459, 4.249, 11.948], [8.049, 5.33, 5.85], [6.78, 2.412, 8.303], [3.106, 10.418, 16.633], [6.089, 2.103, 5.786], [2.906, 4.525, 7.701], [5.9, 1.773, 12.571], [0.042, 10.028, 5.773], [9.659, 2.434, 12.429], [5.588, 9.571, 11.946], [6.75, 5.894, 5.045], [2.903, 5.609, 8.911], [4.053, 7.565, 12.053], [1.043, 8.726, 5.98], [5.295, 8.12, 9.631], [2.514, 9.02, 5.421], [9.442, 9.755, 8.106], [0.45, 1.804, 9.271], [4.476, 9.098, 7.324], [2.498, 9.94, 12.037], [7.927, 3.803, 6.358], [0.054, 5.084, 11.744], [8.487, 1.21, 6.555], [8.961, 3.106, 13.738], [0.765, 3.337, 9.547], [0.017, 8.71, 8.73], [6.776, 1.107, 16.366], [3.513, 2.834, 5.764], [0.275, 4.721, 10.22], [9.328, 1.087, 11.596], [0.571, 7.324, 5.319], [4.574, 1.642, 6.137], [4.758, 7.742, 8.158], [6.078, 3.319, 13.114], [9.544, 1.425, 10.015], [5.934, 0.707, 10.045], [3.831, 7.959, 15.026], [0.358, 5.767, 5.758], [7.643, 3.916, 13.111], [0.813, 8.999, 10.099], [5.62, 6.753, 7.221], [9.351, 6.058, 8.284], [1.492, 5.743, 9.733], [4.007, 5.302, 10.05], [4.083, 9.208, 5.743], [2.877, 3.775, 11.845], [8.4, 0.966, 15.793], [9.804, 0.37, 6.977], [9.596, 7.437, 9.068], [4.896, 7.964, 5.019], [0.142, 5.61, 7.379], [4.504, 1.344, 7.742], [7.905, 0.388, 11.79], [6.167, 8.777, 16.554], [0.369, 1.413, 7.682], [4.37, 0.25, 5.32], [4.176, 3.946, 10.978], [9.456, 5.36, 5.023], [1.594, 0.948, 10.055], [3.315, 7.041, 8.324], [1.251, 10.224, 11.054], [6.29, 0.498, 11.615], [8.207, 6.273, 7.17], [3.06, 4.377, 6.078], [7.349, 2.369, 6.767], [4.591, 4.422, 16.225], [9.923, 5.06, 23.925], [6.426, 7.867, 23.98], [8.155, 9.858, 19.874], [1.176, 9.018, 23.549], [9.925, 10.31, 23.926], [8.174, 3.768, 23.554], [9.498, 1.779, 16.626], [1.175, 7.549, 22.159], [1.173, 5.024, 21.967], [2.924, 5.061, 23.921], [2.974, 5.187, 15.656], [1.185, 9.65, 14.951], [2.925, 1.185, 22.451], [4.364, 6.102, 18.221], [8.177, 9.018, 23.554], [6.422, 2.618, 23.981], [6.424, 1.182, 22.456], [1.174, 3.769, 23.549], [8.172, 2.297, 22.167], [3.023, 3.612, 19.706], [2.926, 6.435, 22.451], [8.23, 4.825, 19.818], [4.683, 10.274, 21.968], [6.434, 6.155, 20.023], [2.926, 7.871, 23.976], [4.68, 5.025, 21.969], [4.675, 3.768, 23.551], [1.111, 0.881, 18.361], [10.243, 7.19, 16.317], [1.15, 10.007, 19.864], [8.175, 7.548, 22.165], [5.311, 3.698, 18.093], [8.408, 5.99, 18.132], [8.174, 5.021, 21.971], [2.839, 7.443, 18.796], [9.984, 7.416, 18.452], [2.737, 2.095, 18.352], [4.677, 7.549, 22.163], [9.922, 1.182, 22.453], [6.202, 5.921, 16.466], [2.937, 0.904, 20.21], [1.473, 7.609, 13.458], [4.388, 8.679, 18.282], [8.174, 10.272, 21.971], [6.552, 2.196, 18.852], [6.424, 5.059, 23.928], [4.487, 0.022, 14.327], [4.814, 0.985, 18.396], [9.981, 0.887, 20.34], [1.173, 10.274, 21.967], [9.898, 2.081, 18.595], [9.928, 7.87, 23.977], [4.617, 10.002, 19.891], [4.678, 9.018, 23.551], [1.172, 2.297, 22.16], [1.193, 4.702, 19.806], [1.075, 3.39, 18.07], [1.23, 6.049, 18.321], [9.932, 6.168, 20.248], [6.426, 6.432, 22.455], [4.675, 2.299, 22.161], [9.924, 6.433, 22.452], [6.425, 10.308, 23.93], [2.926, 10.311, 23.919], [6.356, 8.863, 19.827], [2.923, 2.621, 23.975], [3.666, 2.497, 16.575], [4.772, 4.808, 19.785], [2.889, 8.844, 20.284], [9.925, 2.62, 23.978], [9.928, 8.849, 20.036], [3.185, 8.88, 13.631], [4.816, 0.395, 16.261], [6.32, 7.469, 17.934], [8.212, 1.852, 14.44], [2.92, 6.105, 20.356], [8.388, 5.936, 12.041], [10.248, 8.52, 14.62], [9.701, 4.109, 14.737], [8.136, 0.864, 18.605], [9.946, 3.627, 20.034], [8.052, 4.659, 16.321], [0.92, 5.005, 16.198], [9.28, 4.996, 9.502], [9.027, 7.431, 13.774], [8.243, 8.52, 18.215], [6.346, 0.86, 20.402], [6.496, 3.601, 20.289], [5.54, 3.588, 14.618], [2.224, 5.824, 12.228], [8.142, 3.403, 18.263], [1.231, 8.598, 18.319], [8.812, 9.954, 15.424], [10.471, 10.495, 12.041], [6.728, 7.157, 11.606]]}, "structure_after_r2SCAN": {"cell_angstrom": [10.5, 10.5, 29.0], "elements": "Si Si Si O O O O O Si O O O O O O O O O Si O Si O O O Si O O O O O Si O Si O O Si Si O Si Si Si O O O Si O O O Si O O Si O Si Si O O O O O O O O Si O O O Si Si O Si Si Hf O O Hf Hf O Hf O O O O O O Hf O Hf O Hf Hf O O Hf Hf O O O O Hf O O Hf O O O O Hf Hf Hf O Hf O O O O O Hf O O O O O Hf O Hf Hf O Hf O O O Hf O Hf O O O O O Hf O O O U U U O O Ca U O O O Ca Ca O O O O O O Ca O O O O O", "tags": "101000110010010110110100101010110101100011110110011011010001100101011000122122212221121222221212122211121121112211112121112121221111222221211121111111111111111111111111", "positions_angstrom": [[5.459, 7.895, 11.257], [5.356, 6.507, 5.638], [5.461, 1.754, 8.979], [4.18, 5.397, 5.477], [1.628, 4.806, 5.405], [1.114, 8.47, 7.572], [4.617, 2.745, 9.876], [5.307, 4.135, 12.024], [8.049, 5.33, 5.85], [6.78, 2.412, 8.303], [3.257, 9.994, 16.457], [6.089, 2.103, 5.786], [2.906, 4.525, 7.701], [5.851, 1.61, 12.484], [0.042, 10.028, 5.773], [9.796, 2.263, 12.399], [5.705, 9.426, 11.861], [6.75, 5.894, 5.045], [2.908, 5.605, 8.921], [4.035, 7.486, 12.043], [1.043, 8.726, 5.98], [5.301, 8.072, 9.624], [2.514, 9.02, 5.421], [9.442, 9.755, 8.106], [0.477, 1.782, 9.259], [4.476, 9.098, 7.324], [2.556, 9.906, 12.004], [7.927, 3.803, 6.358], [0.069, 4.932, 11.752], [8.487, 1.21, 6.555], [8.929, 2.926, 13.576], [0.759, 3.324, 9.484], [0.017, 8.71, 8.73], [6.938, 0.861, 16.275], [3.513, 2.834, 5.764], [0.312, 4.688, 10.205], [9.382, 0.96, 11.533], [0.571, 7.324, 5.319], [4.574, 1.642, 6.137], [4.758, 7.742, 8.158], [6.086, 3.144, 13.014], [9.57, 1.37, 9.976], [5.979, 0.598, 9.961], [3.542, 7.554, 14.875], [0.358, 5.767, 5.758], [7.657, 3.668, 12.802], [0.888, 8.948, 10.055], [5.62, 6.753, 7.221], [9.351, 6.058, 8.284], [1.5, 5.73, 9.751], [4.0, 5.218, 10.051], [4.083, 9.208, 5.743], [2.782, 3.54, 11.696], [8.473, 0.678, 15.539], [9.804, 0.37, 6.977], [9.589, 7.439, 9.069], [4.896, 7.964, 5.019], [0.142, 5.61, 7.379], [4.504, 1.344, 7.742], [7.939, 0.322, 11.729], [6.274, 8.591, 16.329], [0.369, 1.413, 7.682], [4.37, 0.25, 5.32], [4.121, 3.832, 10.935], [9.456, 5.36, 5.023], [1.617, 0.926, 10.043], [3.315, 7.041, 8.324], [1.313, 10.168, 11.009], [6.327, 0.362, 11.523], [8.207, 6.273, 7.17], [3.06, 4.377, 6.078], [7.349, 2.369, 6.767], [4.428, 3.936, 16.048], [10.083, 4.308, 23.636], [6.586, 7.115, 23.691], [8.375, 9.256, 19.586], [1.337, 8.266, 23.26], [10.085, 9.558, 23.637], [8.334, 3.016, 23.265], [9.694, 1.345, 16.328], [1.335, 6.796, 21.87], [1.333, 4.272, 21.678], [3.084, 4.309, 23.631], [2.886, 4.589, 15.134], [1.085, 9.258, 14.955], [3.085, 0.433, 22.161], [4.342, 5.273, 17.779], [8.337, 8.265, 23.264], [6.582, 1.866, 23.692], [6.584, 0.429, 22.166], [1.334, 3.016, 23.259], [8.332, 1.545, 21.878], [3.246, 2.891, 19.38], [3.086, 5.683, 22.161], [8.373, 4.162, 19.566], [4.843, 9.522, 21.679], [6.544, 5.466, 19.818], [3.086, 7.119, 23.687], [4.84, 4.273, 21.68], [4.835, 3.016, 23.262], [1.216, 0.174, 18.098], [10.374, 6.676, 16.097], [1.302, 9.29, 19.583], [8.336, 6.796, 21.875], [5.738, 3.204, 17.692], [8.443, 5.399, 17.898], [8.334, 4.269, 21.681], [2.972, 6.722, 18.492], [10.127, 6.738, 18.183], [2.853, 1.369, 18.054], [4.838, 6.797, 21.873], [10.083, 0.43, 22.164], [6.345, 5.798, 16.208], [3.089, 0.17, 19.901], [1.33, 7.505, 13.17], [4.561, 7.955, 18.022], [8.334, 9.52, 21.682], [6.748, 1.535, 18.531], [6.584, 4.306, 23.638], [4.645, -0.493, 14.165], [4.967, 0.398, 18.161], [10.104, 0.15, 20.059], [1.333, 9.522, 21.677], [10.077, 1.442, 18.331], [10.088, 7.118, 23.687], [4.75, 9.322, 19.615], [4.839, 8.266, 23.262], [1.333, 1.545, 21.87], [1.371, 3.989, 19.526], [1.247, 2.707, 17.818], [1.331, 5.359, 18.042], [10.082, 5.456, 19.963], [6.586, 5.68, 22.165], [4.836, 1.547, 21.872], [10.084, 5.681, 22.163], [6.585, 9.556, 23.64], [3.086, 9.559, 23.63], [6.563, 8.174, 19.464], [3.083, 1.869, 23.685], [3.763, 2.064, 16.377], [4.97, 4.108, 19.466], [3.064, 8.132, 19.983], [10.085, 1.868, 23.689], [10.069, 8.132, 19.754], [3.044, 8.68, 13.548], [5.047, -0.164, 16.059], [6.548, 6.993, 17.687], [8.148, 1.697, 14.3], [3.085, 5.396, 20.046], [8.354, 5.748, 11.843], [10.175, 8.128, 14.526], [9.551, 3.907, 14.656], [8.346, 0.22, 18.286], [10.132, 2.929, 19.797], [7.756, 3.927, 16.196], [0.877, 4.385, 15.95], [9.293, 5.006, 9.521], [8.938, 7.062, 13.709], [8.437, 7.969, 17.846], [6.538, 0.118, 20.083], [6.615, 2.883, 20.013], [5.754, 3.394, 14.586], [2.213, 5.461, 12.506], [8.36, 2.768, 18.059], [1.393, 7.901, 18.058], [8.733, 9.678, 15.042], [10.507, 10.36, 11.974], [6.657, 6.937, 11.558]]}, "run_times": ["melt and quench of 2 cells with the learned potential PET-MAD, 64 runs (168 atoms): 3,967 to 7,503 s each on 4 vCPUs (AMD EPYC).", "r²SCAN relaxation, 128 runs (168 atoms): 435 to 2,648 s each on 16 vCPUs (AMD EPYC, Intel Xeon).", "HSE06 single point, 4 runs (168 atoms): 721 to 2,052 s each on 16 vCPUs (AMD EPYC, Intel Xeon)."]}